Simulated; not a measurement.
{"formula": "Ag8GeS6", "space_group": "Pna2_1", "property": "point defect", "of": {"defect": "interstitial H"}, "method": {"name": "DD-RSH-CAM supercell at one k-point, with the atoms held where r²SCAN left them after a search in PBEsol, and corrected for its size", "program": "VASP 6.6.1, with our DFT code for the band gap and the permittivities, and pydefect 0.10.1 for the correction", "known_error": "Hydrogen's levels were 0.13 eV from measured ones on average in eight semiconductors."}, "notes": ["VASP then ran DD-RSH-CAM on four of the defect's structures and on the perfect cell, with the atoms held. Those are the states that were stable in r²SCAN or might become so, and the hybrid hasn't tested any other charge. The valence-band top is the perfect cell's highest level, moved by r²SCAN's step from its k-point to the true top, and the gap of 1.8 eV is DD-RSH-CAM's by our DFT code. DD-RSH-CAM's share of exact exchange falls from 100% at short range to 12% at long range, which is the inverse of the crystal's electronic permittivity, and is half way between at 0.4 Å.", "Only its likeliest places were calculated, so a lower one may have been missed. Only the nearest neighbours are listed, so longer bonds may be left out.", "A shallow level's depth isn't the hybrid's own, since the model takes its mass and permittivity from the study in r²SCAN.", "The remaining notes are on the crystal's structure and ground state.", "r²SCAN puts Cu's and Ag's filled d levels too high, so such a compound's gap is typically 0.6 to 1.1 eV too narrow, and can close."], "caution": "Some of these results are doubtful; see the notes after them.", "structure": {"cell": {"a": 15.187, "b": 7.489, "c": 10.618}, "sites": [["Ag", "4a", 0.0137, 0.0175, 0], ["Ag", "4a", 0.059, 0.2337, 0.2236], ["Ag", "4a", 0.0683, 0.5725, 0.9048], ["Ag", "4a", 0.0911, 0.6064, 0.5825], ["Ag", "4a", 0.1324, 0.2698, 0.7582], ["Ag", "4a", 0.2234, 0.0057, 0.9714], ["Ag", "4a", 0.2305, 0.8765, 0.5755], ["Ag", "4a", 0.2407, 0.6353, 0.7945], ["Ge", "4a", 0.1234, 0.7317, 0.2372], ["S", "4a", 0.004, 0.7274, 0.1164], ["S", "4a", 0.1139, 0.8259, 0.7549], ["S", "4a", 0.1204, 0.2709, -0.0056], ["S", "4a", 0.1217, 0.4942, 0.3631], ["S", "4a", 0.1276, 0.9727, 0.3612], ["S", "4a", 0.2402, 0.7286, 0.1125]], "relaxed_in": "r²SCAN", "starting_structure": "a measured one from the Crystallography Open Database"}, "values": {"host_band_gap_eV": 1.76, "stable_charges": [1, 0], "transition_levels": [{"charges": "+1/0", "above_valence_band_eV": 1.75, "below_conduction_band_eV": 0.01, "kind": "shallow donor"}]}, "ground_state": {"method": "r²SCAN", "program": "our DFT code", "energy_above_hull_meV_per_atom": 0, "magnetic_order": "none"}, "notes_on_the_results": {"notes": ["Charges from +1 to −1 were calculated, in a supercell of 120 atoms whose images lie 13.0 Å apart. There, at one mean-value k-point, away from Γ, VASP relaxed twelve defect structures with PBEsol, and then, with r²SCAN, the best at each charge that the defect held. A relaxation stops, often at its first step in the second functional, once it is predicted to gain under 4 meV more in the first or 8 meV in the second, and that gain is counted. One that runs out of steps may have up to 50 meV left. The size correction (after Kumagai and Oba) uses a static permittivity taken as 13.6 to 17.6 by axis. In our DFT code's perturbation theory with r²SCAN a polar vibration is too near zero in frequency to fix the permittivity, and that vibration is taken as real and very soft.", "As the Fermi level rises through the gap, the defect's charge goes from +1 to 0. (+1/0) is shallow: no deeper state of its electron was found, and a hydrogen-like model with a calculated band mass of 0.22 free-electron masses binds it by roughly 0.012 eV. No negative state was found to be stable in the gap (though the crossing (+1/−1) lies only 0.15 eV inside the conduction band).", "Counting from the valence-band top, the study from r²SCAN's energies, in HSE06's gap of 1.5 eV, has (+1/0) shallow, about 0.012 eV from the conduction-band bottom by a hydrogen-like model.", "At a charge of +1, it has 1 S at 1.36 Å, and 4 Ag atoms have moved 0.7 to 0.9 Å off their sites.", "These further numbers aren't settled. Another state at a charge of 0 isn't counted, since some of the charge is in a band. If it is counted, then by DD-RSH-CAM's own states, at +1, 0 and −1, (+1/0) lies 0.76 eV inside the conduction band. The energy of so spread an electron depends on the cell. At its one k-point, the perfect crystal's lowest empty level lies 0.72 eV above the conduction-band bottom, and the electron gains up to 0.17 eV by exchange with itself."]}, "run_times": {"this_property": ["Our DFT code, r²SCAN DFPT permittivity and Born charges with their ground state (60 atoms, 24 k-points, 90-point k-mesh for the density and further k-points of its own for the field's response): 38 min on 32 vCPUs (Intel Xeon).", "Our DFT code, RPA@r²SCAN dielectric matrix at one q-point with its ground state (60 atoms, 2 k-points, 5,038 empty bands, 100 eV screening cutoff): 12 min on 16 vCPUs (AMD EPYC).", "Our DFT code, DD-RSH-CAM single point (60 atoms, 4 k-points): 12 min on 32 vCPUs (Intel Xeon).", "Our DFT code, r²SCAN single point (60 atoms, 12 k-points): 22 s on 16 vCPUs (AMD EPYC).", "Our DFT code, HSE06 single point (60 atoms, 4 k-points): 5.1 min on 32 vCPUs (AMD EPYC).", "Our DFT code, r²SCAN single point with band energies (60 atoms, 16 k-points, bands at 4 k-points): 32 s on 16 vCPUs (AMD EPYC).", "Our DFT code, r²SCAN DFPT Γ-point phonons, permittivity and Born charges with their ground state (60 atoms, 24 k-points, 90-point k-mesh for the density and further k-points of its own for the field's response): 20 min on 32 vCPUs (AMD EPYC).", "pydefect, finite-size charge corrections, 14 runs: 2 to 3 s each on 4 vCPUs, summing to 29 s.", "Its runs, timed or not, include those on the perfect crystal, and the semilocal search for the defect's structures."]}}